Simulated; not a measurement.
{"formula": "La2MnAgAs2O2", "space_group": "P-4m2", "property": "magnetocrystalline anisotropy and orbital moments", "method": {"name": "r²SCAN with spin–orbit coupling, in the projected form, by second variation, summed by tetrahedra", "program": "dft", "known_error": "On 20 ferromagnetic metals in our tests, given their measured structures and orders, it had the measured easy direction for 16 and the anisotropy constant within a factor of two for 10, but another order can reverse its sign. r²SCAN has no unique form for spins that can tilt. On 60 random magnets with small cells, in the DFT code but with smearing, older PAW data and coarser k-meshes, the spin–orbit part in its multicollinear form, which we trust less, differed from the projected form's by a median of 21%, and had the other sign for 6. In the projected form, second variation came within 10% of self-consistent runs for 56 of the 58 of those that had both."}, "notes": ["These values belong to the calculated collinear order, which may well not be the real one, and another order would have others.", "The anisotropy is for 0 K, and includes the dipolar energy. We haven't tested the orbital moments against measurements.", "The remaining notes are on the crystal's structure and ground state.", "r²SCAN can give a metal moments that are too large, or that the real one lacks, and can choose the wrong order."], "structure": {"cell": {"a": 4.142, "c": 9.135}, "sites": [["La", "2g", 0, 0.5, 0.3696], ["Mn", "1a", 0, 0, 0], ["Ag", "1b", 0.5, 0.5, 0], ["As", "2g", 0, 0.5, 0.8268], ["O", "1c", 0.5, 0.5, 0.5], ["O", "1d", 0, 0, 0.5]], "relaxed_in": "r²SCAN", "starting_structure": "a calculated one from the Open Quantum Materials Database"}, "values": {"anisotropy_constant_MJ_per_m3": -0.55, "anisotropy_energy_meV_per_magnetic_atom": -0.54, "easy_plane_at_right_angles_to": "c", "direction_is_clear_of_the_k_point_error": true, "field_that_turns_it_out_of_the_plane_T": 4.6, "spin_magnetisation_T": 0.3, "orbital_moments_μB": {"spins along c": {"Mn": 0.013, "As": 0.007}, "spins along a": {"Mn": 0.017, "As": 0.013}}}, "ground_state": {"method": "r²SCAN", "program": "dft", "energy_above_hull_meV_per_atom": 36, "magnetic_order": "ferromagnetic"}, "notes_on_the_results": {"notes": ["Spin–orbit coupling is added to the collinear state by second variation. In r²SCAN the spin moments within atomic spheres are Mn 4.03, As −0.11 μB.", "The spins lie in the plane at right angles to c. Along c they cost 0.54 meV per magnetic atom more, so K = −0.55 MJ/m³, to within about 0.03 from the k-points and how they are summed.", "In meV per magnetic atom, the energy along a less that along c is made of −0.46 from spin–orbit coupling in second variation with smearing, −0.03 from removing the smearing and −0.05 from the dipolar fields between the atoms (without a sample's shape). Half the change in each element's spin–orbit energy is La −0.10, Mn +0.00, Ag +0.05, As −0.41, O +0.00. That splits what two elements cause together equally between them, and would add up to the first part if second order were exact.", "Orbital moments are means over a site's atoms, projected on orthogonalised (Löwdin) atomic orbitals, in second variation, and positive where parallel to the atom's spin.", "As a magnet it has no easy axis, and so no magnetic hardness.", "The dipolar part is summed over the spin density of the run without spin–orbit coupling. It leaves out each atom's field on itself, taking an atom to be all the points that lie nearest to it.", "In its projected form, r²SCAN sees the spin density only along the direction that is being tested, so a tilt of the spins away from that direction has no exchange field.", "The finest k-mesh has 2,592 points. The directions' energies are summed on it by tetrahedra, which have no smearing but converge more slowly with the k-mesh. The density, the spin and orbital moments and the elements' shares have a Gaussian smearing of 0.1 eV. The PAW data and the cutoff, of 594 eV, are the defaults of the DFT code."]}, "run_times": {"this_property": ["r²SCAN single point (8 atoms, 324 k-points, spin-polarised): 37 s on 4 vCPUs (Intel Xeon).", "NumPy and SciPy, dipolar sum over the spin density: 5 s on 4 vCPUs (Intel Xeon).", "r²SCAN single point with force-theorem magnetic anisotropy, continued from the converged state (8 atoms, 324 k-points, 2,592-point k-mesh for the non-self-consistent bands, spin-polarised): 5.7 min on 4 vCPUs (Intel Xeon).", "Together these used 26 vCPU-minutes."]}}